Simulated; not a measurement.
{"formula": "LaP", "space_group": "Fm-3m", "property": "point defect", "of": {"defect": "Y on La's site"}, "method": {"name": "HSE06 supercell at one k-point, with the atoms held where r²SCAN+rVV10 left them after a search in PBEsol, and corrected for its size", "program": "VASP 6.6.1, with our DFT code for the band gap and the permittivities, and pydefect 0.10.1 for the correction", "known_error": "This sort of defect wasn't checked systematically, but donors' levels deeper than 0.1 eV were 0.3 eV from measured ones on average, and anion vacancies' 0.5 eV; those tests had no host whose gap r²SCAN closes."}, "notes": ["VASP then ran HSE06 on one of the defect's structures and on the perfect cell, with the atoms held. Those are the states that were stable in r²SCAN or might become so, and the hybrid hasn't tested any other charge. The valence-band top is the perfect cell's highest level, moved by r²SCAN's step from its k-point to the true top, and the gap of 0.1 eV is HSE06's by our DFT code.", "An electron that might trap itself beside it wasn't sought. Only the nearest neighbours are listed, so longer bonds may be left out."], "caution": "Some of these results are doubtful; see the notes after them.", "values": {"host_band_gap_eV": 0.13, "stable_charges": [0], "transition_levels": []}, "structure": {"cell": {"a": 6.05}, "sites": [["La", "4a", 0, 0, 0], ["P", "4b", 0.5, 0.5, 0.5]], "relaxed_in": "r²SCAN+rVV10", "starting_structure": "a measured one from the Crystallography Open Database"}, "ground_state": {"method": "r²SCAN+rVV10", "program": "our DFT code", "energy_above_hull_meV_per_atom": 0, "magnetic_order": "none"}, "notes_on_the_results": {"notes": ["Charges from +2 to −2 were calculated, in a supercell of 54 atoms whose images lie 12.8 Å apart. There, at one mean-value k-point, away from Γ, VASP relaxed 14 defect structures with PBEsol, and then, with r²SCAN+rVV10, the best at each charge that the defect held. A relaxation stops, often at its first step in the second functional, once it is predicted to gain under 4 meV more in the first or 8 meV in the second, and that gain is counted. One that runs out of steps may have up to 50 meV left. The size correction (after Kumagai and Oba) uses a static permittivity of 58. Across a direct gap of only 0.32 eV that permittivity may be too large, and so the correction too small. It may also be unconverged.", "The defect is neutral at every Fermi level, with no level found in the gap. No positive state was found to be stable in the gap. No negative state was found to be stable in the gap.", "Counting from the valence-band top, the study from r²SCAN+rVV10's energies, in the same gap, has no level in the gap.", "At a charge of 0, it has 6 P at 2.94 to 2.97 Å, where La had 6 P at 3.03 Å.", "Much of the conduction-band bottom lies on La, whose 4f levels r²SCAN+rVV10 misplaces, so the defect's levels are less sure than usual.", "In r²SCAN+rVV10 the crystal's bands meet or nearly do, so its step to the valence-band top is rough.", "The remaining notes are on the crystal's structure and ground state.", "The ground state's bands, in r²SCAN+rVV10, touch or overlap only slightly, and that functional can close a real gap."]}, "run_times": {"this_property": ["Our DFT code, r²SCAN single point, 2 runs (2 atoms): 4 s (6×6×6 k-mesh) and 7 s (16×16×16 k-mesh) on 4 vCPUs (AMD EPYC).", "Our DFT code, r²SCAN single point with band energies, 4 runs (2 atoms): from 4 s (9×9×9 k-mesh, bands at 3 k-points) to 6 s (9×9×9 k-mesh, bands at 132 k-points) on 4 vCPUs (AMD EPYC), summing to 20 s.", "Our DFT code, HSE06 single point with band energies, 4 runs (2 atoms, 7×7×7 k-mesh): from 13 s (bands at 2 k-points) to 34 s (bands at 6 k-points) on 16 vCPUs (AMD EPYC), summing to 84 s.", "Our DFT code, r²SCAN DFPT Γ-point phonons, permittivity and Born charges with their ground state (2 atoms, 9×9×9 k-mesh, 14×14×14 k-mesh for the density and further k-points of its own for the field's response): 19 s on 4 vCPUs (AMD EPYC).", "pydefect, finite-size charge corrections, 13 runs: 2 s each on 4 vCPUs, summing to 26 s.", "Its runs, timed or not, include those on the perfect crystal, and the semilocal search for the defect's structures."]}}